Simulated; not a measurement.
{"formula": "LiAl3", "space_group": "Pm-3m", "property": "relaxed structure and ground state", "method": {"name": "optB88-vdW", "program": "VASP 6.6.1", "in_general": "The crystal is relaxed with density functional theory in VASP, a plane-wave PAW code, using optB88-vdW, a nonlocal van der Waals functional, with spin. DFT starts from a learned potential's guess (PET-MAD or PET-OMat) where that lies near the starting structure, and from the starting structure too where the guess goes far. A few collinear magnetic orders are tried wherever a moment survives, and the relaxation keeps the starting symmetry unless such an order lowers it. All this is at 0 K, for perfectly ordered crystals, without zero-point energy, spin–orbit coupling or a Hubbard U. VASP gives the energies, forces and stresses, and our own optimiser moves the atoms and the cell, with the stress corrected for the finite cutoff."}, "values": {"volume_Å3_per_atom": 16.4, "density_g_per_cm3": 2.23, "formation_energy_eV_per_atom": -0.145, "band_gap_eV": 0.0, "magnetic_order": "none"}, "structure": {"cell": {"a": 4.033}, "sites": [["Li", "1a", 0, 0, 0], ["Al", "3c", 0, 0.5, 0.5]], "relaxed_in": "optB88-vdW", "starting_structure": "a calculated one from the Materials Project", "before_relaxation": {"space_group": "Pm-3m", "cell": {"a": 3.996}, "sites": [["Li", "1a", 0, 0, 0], ["Al", "3c", 0, 0.5, 0.5]]}}, "notes_on_the_results": {"notes": ["Relaxed LiAl₃: space group Pm-3m, 4 atoms in the primitive cell, 16.40 Å³ per atom, 2.23 g/cm³", "Neighbours: Li has 12 Al at 2.85 Å [cuboctahedron]. Al has 4 Li at 2.85 Å and 8 Al at 2.85 Å [cuboctahedron].", "Formation energy: −0.145 eV per atom, from bcc Li (space group Im-3m) and fcc Al (space group Fm-3m).", "Magnetism: no moments survive from a start with parallel spins.", "Band gap (optB88-vdW): none, so it is a metal. The density of states at the Fermi level, averaged over about 0.1 eV, is 0.31 per eV per atom."]}, "run_times": {"this_calculation": ["VASP, optB88-vdW single point (4 atoms, 5×5×5 k-mesh, spin-polarised, light settings): 7 s on 16 vCPUs (AMD EPYC).", "The learned potential PET-OMat, finite-difference Hessian to precondition DFT's relaxation, 2 runs (4 atoms): 10 to 15 s each on 4 vCPUs (AMD EPYC).", "VASP, optB88-vdW relaxation, 2 runs (4 atoms, 3 steps): 17 s (500 k-points) and 33 s (13×13×13 k-mesh) on 16 vCPUs (AMD EPYC).", "VASP, optB88-vdW single point with band energies (4 atoms, 686 k-points, bands at 78 k-points): 17 s on 16 vCPUs (AMD EPYC).", "Together these used 21 vCPU-minutes."]}}